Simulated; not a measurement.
{"formula": "La3Ni4In7", "space_group": "C2/m", "property": "plasma frequency and Fermi velocity", "method": {"name": "r²SCAN", "program": "The DFT code and BoltzTraP2 26.3.1", "known_error": "In our tests on 28 metals, its plasma frequencies missed the measured ones by 13% in the median and were mostly too high, most of all in the magnets Fe and FeSn, at 1.7 and 2.6 times the measured."}, "notes": ["BoltzTraP2 interpolated the bands from 1412 irreducible k-points. The sums over the Fermi surface are at 300 K, without spin–orbit coupling. The plasma frequency is Drude's, unscreened. All electrons are taken to have one mean free path λ, which isn't calculated. Correlations that make electrons heavier are left out."], "values": {"plasma_frequency_eV": 2.95, "rms_fermi_velocity_1e5_m_per_s": 3.59, "resistivity_times_mean_free_path_1e-16_ohm_m2": 22.0, "lowest_plasma_frequency_eV": 2.2, "highest_plasma_frequency_eV": 3.92, "resistivity_times_mean_free_path_along_best_axis_1e-16_ohm_m2": 13.4, "resistivity_times_mean_free_path_along_worst_axis_1e-16_ohm_m2": 34.9}, "structure": {"cell": {"a": 16.481, "b": 4.444, "c": 9.928, "beta": 123.39}, "sites": [["La", "2a", 0, 0, 0], ["La", "4i", 0.3102, 0, 0.2988], ["Ni", "4i", 0.1177, 0, 0.8421], ["Ni", "4i", 0.3339, 0, 0.7186], ["In", "2c", 0, 0, 0.5], ["In", "4i", 0.1642, 0, 0.4251], ["In", "4i", 0.3202, 0, 0.971], ["In", "4i", 0.4922, 0, 0.7189]], "relaxed_in": "r²SCAN", "starting_structure": "a calculated one from the Alexandria database"}, "ground_state": {"method": "r²SCAN", "program": "dft", "energy_above_hull_meV_per_atom": 43, "magnetic_order": "none"}, "notes_on_the_results": {"notes": ["The plasma frequency is 3.92 eV along b, 2.41 at 15° from the normal to the ab plane and 2.20 at 15° from a, with a root mean square of 2.95. On their own k-mesh, these sums have 0.56 states per eV and atom at the Fermi level.", "The resistivity times λ is 13.4 × 10⁻¹⁶ Ω m² along b, 30.2 normal to the ab plane and 34.9 along a, with a harmonic mean of 22.0."]}, "run_times": {"this_property": ["r²SCAN single point with band energies, 8 runs (14 atoms, 144 k-points): from 22 s (bands at 85 k-points) to 62 s (bands at 706 k-points) on 16 vCPUs (AMD EPYC), summing to 5.6 min.", "BoltzTraP2, band interpolation and Boltzmann transport, 4 runs (14 atoms, 9 bands): from 3 s (85 irreducible k-points) to 9 s (1,412 irreducible k-points) on 4 vCPUs (Intel Xeon), summing to 21 s.", "Together these used 91 vCPU-minutes."]}}